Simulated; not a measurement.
{"film": "amorphous In–Zn oxide (In:Zn = 1:1)", "defect": "one added H", "method": "Plane-wave PAW DFT in VASP 6.6.1, with the potentials In_d, Ga_d_GW, Zn, O and H, at 450 eV, in a periodic amorphous cell of about 72 metal atoms, made self-consistent at the one k-point (¼, ¼, ¼). Each run begins with a rough one in PBEsol, which in a charged cell gives a BRMIX warning, as it starts from neutral atoms. Every run is a single point at a structure that r²SCAN relaxed in our DFT code, in a cell that a learned potential had quenched. A defect's structure is a minimum from a search about one site. It needn't be the lowest there, nor its charge the stable one. The cell has one defect for about 100 O, and a uniform background cancels any charge. Its O are matched to the perfect film's by the least movement, which also names any vacant site, and a distance from the defect is from the nearest of that site and its H. r²SCAN and LAK are meta-GGAs, and HSE06 is a screened hybrid. A shift is a core electron's binding energy, as XPS sees it, less its element's mean in the perfect cell. An initial-state shift has no hole, and is that of the depth of r²SCAN's 1s level, for the metals too. A shift with the hole comes from the cost in total energy of taking an electron from one atom's O 1s, In 3d, Ga 2p or Zn 2p shell and out of the cell, while the valence electrons relax, without spin, and the atoms and the other core electrons are held. That cost less the 1s level's depth is set against its mean over eight O, or two atoms of that metal, drawn at random from the perfect cell, and the difference is added to the initial-state shift. A defect's cell is aligned with the perfect one on the levels of the half of the atoms that lie furthest from the defect. The atoms described are any hydroxyl's O, the nearest metal to any H on metal and, where electrons are trapped, the nearby metal or pair of metals whose spheres gain most s electrons in r²SCAN. Beside an H, those must also match the metals that hold the electrons in our DFT code. If that leaves no O or no metal, the most changed one is added, which is that within 4 Å whose 1s level the defect moves most, up or down. In, Ga and Zn count as bonded to O within 2.65, 2.35 and 2.5 Å, and to H within 2.45, 2.2 and 2.25, and H to O within 1.3.", "film's_making": "The film is modelled by 7 cubic, periodic and stoichiometric cells of 162 atoms, with no surface and no hydrogen of their own. A learned potential cooled each from a melt, at 10 K/ps from 1,900 to 700 K, at no pressure. 5 more of this film's cells were dropped for beginning to crystallise. r²SCAN relaxed the cells to zero pressure, though a cube keeps a shear stress of about 1 GPa, and aged them: it put a vacancy (neutral, and +2) or a proton at each O, or a hydride beside each metal atom, relaxed, undid that and relaxed again, and kept any form that was over 0.04 eV lower with no O–O or metal–metal bond. A wider search can still find lower ones. A sputtered or ALD film isn't made so, and its structure may differ.", "known_errors": "An initial-state shift can have the wrong sign beside a defect: in our first 450 or so defects, r²SCAN's hole added 0.4 to 1.0 eV at a hydroxyl, and took 0.3 to 1.0 eV from a metal with trapped electrons, 0.2 ± 0.1 from a hydride's metal and 0.1 ± 0.2 from an O beside a vacancy. Beside a charged defect that was alone, with no free carriers, the shifts would be roughly 0.2 eV higher for each positive charge and lower for each negative one, which can be 100% of them, and that isn't added. The few drawn atoms leave the zero of the shifts with a hole unsure by about 0.04 eV, or 8% of a shift of 0.5 eV. In five defects' cells, a cutoff of 600 eV or four k-points moved r²SCAN's shifts by at most 0.01 eV, or 2% of their mean size. Between gases, such shifts were within about 5% of those of PySCF with all electrons, though each metal had only two or three gases. No larger cell was tried, and no second code has repeated a film.", "lab_check": "Against hydroxyls' measured O 1s shifts in eight crystalline hydroxides and oxyhydroxides, r²SCAN's were 14% (0.16 eV) off on average, mostly too small, which passes our bar of 25%. LAK's and HSE06's were 12% off. In amorphous InGaZnO₄, ZnGa₂O₄ and ZnAl₂O₄, seven separations of O 1s from a metal's line, less the same in that metal's own oxide, were 92% (0.23 eV) off in r²SCAN, which misses that bar, though the sources themselves scatter by 0.1 to 0.3 eV. The shifts of metal–metal bonds in GaSe and InSe had the right sign and were 33% too small, but are too few for a test. No shift at a vacancy or a hydride was checked.", "series": "XPS shifts: added H atoms in amorphous In–Zn oxide (In:Zn = 1:1)", "cell": {"name": "cell 6, site 82, from a later search", "atoms_with_no_defect": "In36 Zn36 O90", "side_Å": 12.78, "film's_density_g/cm³": 6.32}, "charge": "+1", "hydrogen_is": "a hydroxyl", "atoms_within_4_Å_of_the_defect_or_described_below,_by_their_numbers_in_this_cell,_xyz_in_Å": "H 162: 0.00 0.00 0.00; O 161: -0.25 -0.18 -0.97; O 113: 0.39 0.53 1.37; Zn 36: 1.83 1.50 0.65; In 2: 1.47 -0.64 -2.05; In 4: -1.26 1.81 1.44; In 1: -2.21 -1.35 -0.57; O 144: -2.74 0.35 0.75; O 82: -1.06 -2.67 0.58; O 111: -1.36 2.57 -0.56; In 6: -1.33 1.33 -2.48; O 136: 2.92 -1.31 -0.47; O 115: 1.54 2.95 -0.49; In 15: 0.36 -0.17 3.41; O 123: -2.60 -0.35 -2.45; O 129: -0.08 -0.14 -3.67; In 28: -0.04 -3.59 -1.03; O 145: 1.41 -2.67 -2.31; O 83: -1.60 -0.97 3.36; O 93: 1.00 -2.27 3.12; O 101: -1.70 -2.91 -2.14", "about_this_form": ["The film doesn't go back once this defect is undone, so its changes include a lasting rearrangement."], "atoms": [{"line": "O 1s of atom 161", "is": "a hydroxyl's O", "neighbours_(and_how_many_O_each_metal_has)": "In at 2.08 Å (5 O), In at 2.32 Å (6 O), In at 2.39 Å (6 O); H at 1.013 Å", "from_the_defect_Å": 1.01, "in_the_perfect_film": "In at 2.03 Å (4 O), In at 2.23 Å (5 O), In at 2.30 Å (6 O), In at 2.32 Å (6 O)", "moved_from_there_Å": 0.34, "initial-state_shift_in_r²SCAN_eV": 0.76, "of_which_the_change_from_the_perfect_film_eV": 0.77, "shift_with_the_hole_eV": {"r²SCAN": 1.31, "LAK": 1.46, "HSE06": 1.36}}, {"line": "In 3d of atom 6", "is": "the most changed metal within 4 Å", "neighbours": "O at 2.08, 2.11, 2.27, 2.28, 2.28 and 2.39 Å; nearest metal Zn at 3.12 Å", "from_the_defect_Å": 3.11, "in_the_perfect_film": "O at 2.13, 2.14, 2.14, 2.18, 2.27 and 2.32 Å; nearest metal Zn at 3.03 Å", "moved_from_there_Å": 0.31, "initial-state_shift_in_r²SCAN_eV": 0.33, "of_which_the_change_from_the_perfect_film_eV": 0.86, "shift_with_the_hole_eV": {"r²SCAN": 0.28, "LAK": 0.32, "HSE06": 0.31}}], "other_atoms_within_4_Å": {"columns": "the atom (and its neighbours), its distance from the defect in Å, its initial-state shift in r²SCAN, and the change in that from the perfect film, in eV", "rows": ["O 113 (In2Zn) 1.52 0.36 0.29", "Zn 36 (3 O, was 4 O) 2.45 0.56 0.36", "In 2 (5 O, was 4 O) 2.60 0.31 -0.17", "In 4 (5 O) 2.63 0.57 0.26", "In 1 (6 O) 2.65 -0.03 0.10", "O 144 (In3Zn) 2.86 0.18 -0.11", "O 82 (In3) 2.93 -0.19 -0.20", "O 111 (In4) 2.96 0.37 0.11", "O 136 (In2Zn) 3.23 -0.24 -0.20", "O 115 (InZn3) 3.37 0.11 -0.09", "In 15 (6 O) 3.43 0.08 0.42", "O 123 (In2Zn2) 3.59 -0.09 0.46", "O 129 (In2Zn2, was InZn2) 3.68 0.03 0.84", "In 28 (5 O) 3.73 0.17 -0.17", "O 145 (In4) 3.80 -0.07 -0.27", "O 83 (In2Zn2) 3.85 0.18 0.11", "O 93 (In3Zn2) 3.99 -0.15 -0.01", "O 101 (In3Zn) 3.99 0.14 -0.01"]}, "initial-state_shifts_in_r²SCAN_of_the_cell's_89_O_other_than_a_hydroxyl's": {"mean_change_from_the_perfect_film_of_the_12_within_4_Å_eV": 0.08, "greatest_eV": {"here": 0.57, "at_the_same_sites_in_the_perfect_film": 0.5}, "number_over_+0.8_eV": {"here": 0, "at_the_same_sites_in_the_perfect_film": 0}}, "rough_addition_to_the_shifts_beside_the_defect_if_it_were_alone,_with_no_background_or_free_carriers,_as_a_point_charge_in_the_film's_calculated_static_permittivity_eV": 0.18, "mean_seconds_for_one_hole_on_16_vCPUs,_with_the_last_two_starting_from_r²SCAN's_orbitals": {"the start in PBEsol": 208, "r²SCAN": 406, "LAK": 437, "HSE06": 1935}, "run_times": ["r²SCAN ground state, with core levels and field gradients, in VASP, 2 runs (162 to 163 atoms): 517 to 548 s each on 16 vCPUs (Intel Xeon).", "single points with a core hole in r²SCAN, then LAK, then HSE06, in VASP, 2 runs (163 atoms): 2,873 to 3,101 s each on 16 vCPUs (AMD EPYC, Intel Xeon).", "LAK ground state, with core levels and field gradients, in VASP (163 atoms): 797 s on 16 vCPUs (AMD EPYC).", "HSE06 ground state, with core levels and field gradients, in VASP (163 atoms): 1,880 s on 16 vCPUs (AMD EPYC)."]}